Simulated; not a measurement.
{"material": "Ruddlesden–Popper Sr₂TiO₄ with 1 K for Sr and 1 Ta for Ti in 4 formula units, in the lowest arrangement found, stress-free", "wanted": "its permittivity, soft modes and gap, as a capacitor's dielectric", "series": ["Ruddlesden–Popper Sr₂TiO₄ with n times 1 K for Sr and 1 Ta for Ti, in the lowest arrangement found, stress-free: the share changes"], "method": "Plane-wave PAW DFT in VASP 6.6.1 (a patched build, r10), at 0 K and without spin, in a neutral periodic cell, Sr₇KTi₃TaO₁₆. It has a cutoff of 600 eV, mostly the GW potentials, a correction for Pulay stress, and 8 k-points, moved a quarter of a step off Γ. The learned potential PET-MAD relaxed all 3 distinct arrangements of the added and missing atoms. It then searched for distortions from 40 shaken starts, and PBEsol relaxed its lowest minimum. As the cell repeats, its added K and Ta atoms form endless rows of sites under 4 Å apart. Each functional relaxed the atoms and the lattice itself, and went on downhill wherever a vibration at Γ was unstable, alone or with a strain, whose stiffness was taken from the learned potential. So only distortions with this cell's period were tried. Force constants are by central differences: along all 81 directions in PBEsol, and along the soft and polar ones (20 in r²SCAN+rVV10 and 18 in the LDA) in the others, with PBEsol's between the rest. Optical permittivities and Born charges are by perturbation theory, which VASP doesn't have for meta-GGAs. So each permittivity that is labelled r²SCAN+rVV10 has that functional's structure and forces, but PBEsol's optical part and Born charges on that structure. For fields of 1 MV/cm, the atoms are relaxed at fixed strain under the field's forces on their zero-field Born charges, with the symmetry that the field leaves. Gaps are on a finer mesh through Γ. A hybrid's is for the r²SCAN+rVV10 structure, as PBEsol's gap there plus the hybrid's change from it on a coarse mesh. The dielectric-dependent hybrid is PBE0 with its share of exact exchange set to 1 over PBEsol's mean optical permittivity there.", "definitions": "Permittivities are relative and at fixed strain, for one domain with classical ions at 0 K, and have no part from moving walls, hopping defects or carriers. a, b and c are the conventional axes of the ideal Ruddlesden–Popper structure, as this cell deforms them. Where it shears them, values along a, b and c are along the three perpendicular directions that lie nearest to them. A mean is a third of the trace. A numerical range is for every force constant being 0.1 eV/Å² stiffer or softer, and a permittivity is given as over a value where a direction that carries a dipole is too flat to resolve. The permittivity between two fields is the change in electric displacement over the change in field, each applied to the relaxed cell. An axis's soft mode is the lowest transverse vibration that gives at least a tenth of the ions' permittivity along it, or else the one that gives most. Where several give about a tenth, a slight change in the forces can change which that is. A negative frequency is an imaginary one. A polar distortion is one that allows a polarisation which the ions on their ideal sites wouldn't, and may be only a dopant's off-centring. Shifts are from the nearest ideal sites, less the anions' mean shift. Their polarisation has no part from the electrons, and includes that of the atoms that move around a dopant or vacancy, which isn't ferroelectricity. Space groups hold within 0.012 Å, and coordinations are Hoppe's effective ones. A cell's framework is the bonds of the cations on Ti's sites, up to 1.3 times each one's mean length. The cell counts as its phase while it keeps most of the ideal framework's bonds, gains few others, and keeps roughly its shape, so it may be tilted, distorted, or rebuilt around a dopant.", "known_errors": ["Against measurements, where the first method is judged by marks that were set beforehand. In these checks alone, a cell with any polar distortion counts as having a 1/ε of 0, since none of the measured crystals is ferroelectric.", "1/ε of titanates and KTaO₃ at room temperature, in r²SCAN+rVV10, PBEsol and the LDA: 5 values are off by a mean 46%, 61% and 32%, or with signs −43%, −61% and −12% (mark 20%). That misses. Scored again afterwards, with each polar cell's own permittivity: 5 values are off by a mean 36%, 42% and 32%, or with signs −33%, −41% and −12%.", "1/ε of rutile, titanates and BaZrO₃ under 50 K, in r²SCAN+rVV10, PBEsol and the LDA: 6 values are off by a mean 32%, 49% and 31%, or with signs −27%, −49% and −2.7% (mark 20%). That misses.", "1/ε between undoped oxides or their axes, in r²SCAN+rVV10, PBEsol and the LDA: 20 changes are off by 23%, 24% and 26% of their mean size (mark 50%); the sign is right in 20, 20 and 20 of 20 (mark 80%). That passes. Scored again afterwards, with each polar cell's own permittivity: 20 changes are off by 24%, 26% and 26% of their mean size; the sign is right in 20, 19 and 20 of 20.", "1/ε with doping or alloying, in rutile, perovskites and MgO, where Al in rutile has only a sign, in r²SCAN+rVV10, PBEsol and the LDA: 7 changes are off by 132%, 122% and 136% of their mean size (mark 50%); the sign is right in 8, 5 and 7 of 10 (mark 80%). That misses. Scored again afterwards, with each polar cell's own permittivity: 7 changes are off by 62%, 72% and 63% of their mean size; the sign is right in 8, 6 and 7 of 10.", "Whether a crystal, alloy or strained film is ferroelectric when cold, in r²SCAN+rVV10, PBEsol and the LDA: it's right in 17, 15 and 17 of 19 (mark 80%). That passes.", "SrTiO₃'s permittivity between ±1 MV/cm at room temperature, from a fit that is probably extrapolated, and which of two directions in rutile a field lowers more, in r²SCAN+rVV10, PBEsol and the LDA: 1 value is off by 39%, 54% and 17%, or with signs 39%, 54% and 17% (mark 30%); the sign is right in 1, 1 and 1 of 1 (mark 100%). That misses.", "Undoped oxides' soft modes at room temperature, in r²SCAN+rVV10, PBEsol and the LDA: 11 values are off by a mean 17%, 27% and 15%, or with signs −14%, −27% and −9% (mark 15%). That misses.", "Undoped oxides' lattice constants at room temperature, in r²SCAN+rVV10, PBEsol and the LDA: 12 values are off by a mean 0.2%, 0.3% and 1.2%, or with signs −0.2%, −0.3% and −1.2% (mark 0.5%). That passes.", "Undoped oxides' optical permittivity, which for the first method is PBEsol's on its structure, in r²SCAN+rVV10, PBEsol and the LDA: 7 values are off by a mean 15%, 16% and 15%, or with signs 15%, 16% and 15% (mark 10%). That misses.", "Undoped oxides' gaps, mostly optical ones, in HSE06, the dielectric-dependent hybrid, r²SCAN+rVV10, PBEsol and the LDA: 18 values are off by a mean 8%, 6%, 29%, 42% and 40%, or with signs −2.6%, 3.0%, −29%, −42% and −40% (mark 10%); 11 changes are off by 38%, 20%, 38%, 48% and 43% of their mean size (mark 50%); the sign is right in 10, 11, 10, 9 and 10 of 11 (mark 80%). That passes.", "A ferroelectric cell's permittivity is that of one frozen domain. So a dopant or strain that makes it more polar can lower it here, and yet raise it at room temperature, by bringing the Curie point nearer. No such permittivity has a check against measurements.", "A finer k-mesh moved a soft mode's force constant by up to 0.1 eV/Å² in rutile, anatase and SrTiO₃, which is about 3% of a permittivity of 100, and 30% of one of 1,000. Equivalent axes can differ by as much. Four cases were repeated whole on finer meshes, which moved their gaps by under 1%.", "In the first 63 repeats in Quantum ESPRESSO, with other potentials, PBEsol's 1/ε differed by a median 3%. Soft crystals differed more: KTaO₃'s permittivity was about 330 here and 2,500 there, and BaO's 109 and 75.", "A doped cell is one arrangement, and not an average over them. So the arrangement, and the cell's shape, can decide the sign of a change, and of a trend with the share.", "The learned potential slightly favours polar forms. Of the first 135 cells that were searched again from another seed, two ended lower, by 1 and 4 meV per formula unit. "], "doubts": ["Some of these results are doubtful; see the notes after them."], "static_permittivity_along_a_b_c": {"r²SCAN+rVV10": [80.4, 80.4, 16.6], "PBEsol": [136, 136, 17.5], "LDA": [90.0, 90.0, 16.5]}, "mean_static_permittivity": {"r²SCAN+rVV10": 59.1, "PBEsol": 96.5, "LDA": 65.5}, "principal_static_permittivities": {"r²SCAN+rVV10": [16.6, 79.3, 81.4], "PBEsol": [17.5, 134, 138], "LDA": [16.5, 87.8, 92.1]}, "optical_permittivity_along_a_b_c": {"PBEsol on the r²SCAN+rVV10 structure": [4.89, 4.89, 4.61], "PBEsol": [4.89, 4.89, 4.62], "LDA": [4.91, 4.91, 4.65]}, "along b (the most polarisable axis in PBEsol)": {"static_permittivity's_numerical_range": {"r²SCAN+rVV10": [75.6, 86.0], "PBEsol": [119, 162], "LDA": [82.7, 99.4]}, "permittivity_between_fields_of_±1_MV_per_cm": {"r²SCAN+rVV10": 72.6, "PBEsol": 96.6, "LDA": 78.4}, "polarisation_gained_in_each_field_uC_per_cm2": {"r²SCAN+rVV10": [6.34, 6.34], "PBEsol": [8.46, 8.46], "LDA": [6.86, 6.86]}, "energy_stored_in_each_field_J_per_cm3": {"r²SCAN+rVV10": [3.04, 3.04], "PBEsol": [3.68, 3.68], "LDA": [3.22, 3.22]}}, "soft_mode_along_a_b_c_per_cm": {"r²SCAN+rVV10": [116, 116, 240], "PBEsol": [72, 72, 351], "LDA": [80, 80, 236]}, "its_share_of_the_ions'_permittivity": {"r²SCAN+rVV10": [0.24, 0.24, 0.11], "PBEsol": [0.15, 0.15, 0.49], "LDA": [0.18, 0.18, 0.12]}, "the_cell's_lowest_and_highest_optical_vibration_per_cm": {"PBEsol": [49, 886]}, "gap_eV": {"r²SCAN+rVV10": 2.34, "PBEsol": 1.89, "LDA": 1.86, "HSE06": 3.42, "dielectric-dependent hybrid": 3.78}, "dielectric-dependent_hybrid's_share_of_exact_exchange": 0.208, "space_group": {"r²SCAN+rVV10": "Pmm2, whose arrangement is itself polar", "PBEsol": "Pmm2, whose arrangement is itself polar", "LDA": "Pmm2, whose arrangement is itself polar"}, "a_b_c_A": {"r²SCAN+rVV10": [3.904, 3.904, 12.637], "PBEsol": [3.903, 3.903, 12.585], "LDA": [3.865, 3.865, 12.457]}, "angles_deg": {"r²SCAN+rVV10": [90.0, 90.0, 90.1], "PBEsol": [90.0, 90.0, 90.1], "LDA": [90.0, 90.0, 90.1]}, "volume_per_formula_unit_A3": {"r²SCAN+rVV10": 96.31, "PBEsol": 95.84, "LDA": 93.05}, "mean_polar_shift_of_Ti_along_a_b_c_A": {"r²SCAN+rVV10": [0.0, 0.0, -0.03], "PBEsol": [0.0, 0.0, -0.031], "LDA": [0.0, 0.0, -0.028]}, "polarisation_of_the_ions'_shifts_by_formal_charges_uC_per_cm2": {"r²SCAN+rVV10": 2.7, "PBEsol": 2.8, "LDA": 2.7}, "mean_angle_at_the_anions_that_join_octahedra_deg": {"r²SCAN+rVV10": 177.2, "PBEsol": 177.2, "LDA": 177.1}, "what_explains_them_in_r²SCAN+rVV10": {"by_element": {"Sr": {"mean_bond_A": 2.677, "shortest_bond_A": 2.426, "coordination": 8.6, "largest_shift_A": 0.09, "mean_PBEsol_born_charge_along_a_b_c_e": [2.38, 2.38, 2.71]}, "K": {"mean_bond_A": 2.732, "shortest_bond_A": 2.516, "coordination": 8.7, "largest_shift_A": 0.13, "mean_PBEsol_born_charge_along_a_b_c_e": [1.11, 1.11, 1.34]}, "Ti": {"mean_bond_A": 1.953, "shortest_bond_A": 1.883, "coordination": 5.9, "largest_shift_A": 0.05, "mean_PBEsol_born_charge_along_a_b_c_e": [6.85, 6.85, 5.09]}, "Ta": {"mean_bond_A": 1.972, "shortest_bond_A": 1.954, "coordination": 5.9, "largest_shift_A": 0.04, "mean_PBEsol_born_charge_along_a_b_c_e": [7.93, 7.93, 5.85]}, "O": {"largest_shift_A": 0.08, "mean_PBEsol_born_charge_along_a_b_c_e": [-2.89, -2.89, -2.59]}}, "framework's_bonds": {"ideal": 24, "lost": 0, "new": 0}, "valence_edge": {"over_the_mean_potential_at_the_oxygen_cores_eV": 121.92, "elements'_shares": {"O": 0.97}}, "conduction_edge": {"over_the_mean_potential_at_the_oxygen_cores_eV": 124.26, "elements'_shares": {"Ti": 0.62, "Ta": 0.32}}}, "changes": {"from": "Ruddlesden–Popper Sr₂TiO₄, stress-free", "1000 over the mean static permittivity": {"r²SCAN+rVV10": -1.9, "PBEsol": -5.0, "LDA": -4.2, "methods_agree_on_the_sign": "yes"}, "the permittivity between fields of ±1 MV/cm along the most polarisable axis": {"r²SCAN+rVV10": 5.2, "PBEsol": 14.5, "LDA": 12.6, "methods_agree_on_the_sign": "yes"}, "the gap, in eV": {"r²SCAN+rVV10": -0.09, "PBEsol": -0.11, "LDA": -0.13, "HSE06": -0.13, "dielectric-dependent hybrid": -0.04, "methods_agree_on_the_sign": "yes"}}, "r²SCAN+rVV10_structure": {"cell_A": [[3.902, 3.902, 0.0], [3.907, -3.907, 0.0], [0.0, 0.0, -12.637]], "fractional_positions": {"Sr": "0.0000 0.5000 0.1453; 0.0000 0.5000 0.8549; 0.5000 0.0000 0.1434; 0.5000 0.0000 0.8567; 0.0000 0.0000 0.3517; 0.5000 0.5000 0.6493; 0.5000 0.5000 0.3504", "K": "0.0000 0.0000 0.6516", "Ti": "0.0000 0.5000 0.5033; 0.0000 0.0000 0.9997; 0.5000 0.5000 0.0020", "Ta": "0.5000 0.0000 0.5024", "O": "0.0000 0.5000 0.6528; 0.0000 0.5000 0.3411; 0.2528 0.2547 0.4960; 0.0000 0.0000 0.1597; 0.0000 0.0000 0.8507; 0.5000 0.0000 0.6570; 0.5000 0.0000 0.3400; 0.2513 0.2511 0.0013; 0.2528 0.7453 0.4960; 0.2513 0.7489 0.0013; 0.7472 0.2547 0.4960; 0.7472 0.7453 0.4960; 0.5000 0.5000 0.1577; 0.5000 0.5000 0.8413; 0.7487 0.7489 0.0013; 0.7487 0.2511 0.0013"}}, "notes_on_the_results": {"doubts": ["In PBEsol the cell is polar, so its permittivity may be a frozen ferroelectric's, and far from that at room temperature."]}, "run_times": ["a search with the learned potential PET-MAD (28 atoms): 120 s on 16 vCPUs (AMD EPYC).", "PBEsol relaxation in VASP, 2 runs (28 atoms): 235 to 305 s each on 16 vCPUs (AMD EPYC, Intel Xeon).", "PBEsol forces on displaced atoms in VASP, 3 runs (28 atoms): 1,359 to 1,996 s each on 16 vCPUs (AMD EPYC).", "r²SCAN+rVV10 relaxation in VASP (28 atoms): 1,467 s on 16 vCPUs (AMD EPYC).", "PBEsol permittivity and Born charges by perturbation theory in VASP, 2 runs (28 atoms): 1,043 to 1,342 s each on 16 vCPUs (AMD EPYC).", "r²SCAN+rVV10 forces on displaced atoms in VASP, 6 runs (28 atoms): 715 to 1,338 s each on 16 vCPUs (AMD EPYC).", "r²SCAN+rVV10 relaxation under constant forces in VASP (28 atoms): 1,174 s on 16 vCPUs (AMD EPYC).", "r²SCAN+rVV10 levels on a fine mesh in VASP (28 atoms): 700 s on 16 vCPUs (AMD EPYC).", "PBEsol relaxation under constant forces in VASP (28 atoms): 438 s on 16 vCPUs (AMD EPYC).", "PBEsol levels on a fine mesh in VASP, 2 runs (28 atoms): 377 to 544 s each on 16 vCPUs (AMD EPYC).", "LDA relaxation in VASP (28 atoms): 354 s on 16 vCPUs (AMD EPYC).", "LDA forces on displaced atoms in VASP, 2 runs (28 atoms): 252 to 823 s each on 16 vCPUs (AMD EPYC).", "LDA permittivity and Born charges by perturbation theory in VASP (28 atoms): 914 s on 16 vCPUs (AMD EPYC).", "LDA relaxation under constant forces in VASP (28 atoms): 391 s on 16 vCPUs (AMD EPYC).", "LDA levels on a fine mesh in VASP (28 atoms): 344 s on 16 vCPUs (AMD EPYC).", "HSE06 single point in VASP (28 atoms): 3,012 s on 32 vCPUs (AMD EPYC).", "dielectric-dependent hybrid single point in VASP (28 atoms): 1,701 s on 32 vCPUs (AMD EPYC)."]}